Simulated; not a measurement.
{"formula": "CsLa(SeO3)2", "space_group": "C2/c", "property": "relaxed structure and formation energy", "method": {"name": "r²SCAN", "program": "dft", "known_error": "On oxides and halides in our tests, it missed measured formation enthalpies by 0.07 eV per atom and volumes by 1% on average. Its competing phases and elements may have used any of our builds. Put on one zero, their energies agreed within 0.13 meV per atom in nine of ten, but about one magnetic run in fifty ended in another state."}, "notes": ["A learned potential took the relaxation's first steps, and DFT finished it. No distortion of lower symmetry was looked for, except any that an order of spins or orbitals brings, so the crystal may be unstable against one.", "The hull is built from a list of measured and predicted phases of these elements, in the same method. Most of those were relaxed by a learned potential and then loosely by DFT, which in a few left the potential's cell as it was.", "A label such as O1 counts that element's sites, in the structure's order.", "The formation energy is relative to bcc Cs, double hcp La, trigonal Se and O₂ molecules.", "Our list of phases has no other structure of this formula, so none was compared.", "The gap in r²SCAN is typically 20 to 30% too narrow, by our tests."], "structure": {"cell": {"a": 9.014, "b": 10.922, "c": 8.014, "beta": 109.08}, "sites": [["Cs", "4e", 0, 0.1625, 0.25], ["La", "4e", 0, 0.5607, 0.25], ["Se", "8f", 0.2067, 0.1191, 0.8025], ["O", "8f", 0.0967, 0.3909, 0.0694], ["O", "8f", 0.1788, 0.2681, 0.7444], ["O", "8f", 0.2282, 0.047, 0.6248]], "relaxed_in": "r²SCAN", "before_relaxation": {"source": "a calculated one from the Alexandria database", "space_group": "C2/c", "cell": {"a": 9.144, "b": 11.019, "c": 8.152, "beta": 109.7}, "sites": [["Cs", "4e", 0, 0.1647, 0.25], ["La", "4e", 0, 0.5628, 0.25], ["Se", "8f", 0.2084, 0.1176, 0.8012], ["O", "8f", 0.0942, 0.3923, 0.0678], ["O", "8f", 0.1784, 0.2682, 0.7451], ["O", "8f", 0.2313, 0.0463, 0.6238]]}}, "values": {"formation_energy_eV_per_atom": -1.911, "energy_above_hull_meV_per_atom": 0, "cohesive_energy_eV_per_atom": 4.58, "band_gap_eV": 4.5, "gap_is_direct": false, "least_direct_gap_eV": 4.6, "density_g_per_cm3": 4.68, "volume_Å3_per_atom": 18.64, "magnetic_order": "none", "dimensions_of_bonding": 3, "is_polar": false, "nearest_neighbours_Å": {"Se–O": 1.69, "La–O": 2.48, "Cs–O": 2.98}, "neighbours": {"Cs": "8 O at 2.98 to 3.44 Å and 2 Se at 3.55 Å [2 more Se at 3.69 Å]", "La": "8 O (4 at 2.48, 2 at 2.61 and 2 at 2.67 Å)", "Se": "3 O (2 at 1.69 and 1 at 1.74 Å) and 1 Cs at 3.55 Å", "O1": "1 Se at 1.74 Å, 2 La at 2.48 and 2.67 Å and 1 Cs at 3.15 Å", "O2": "1 Se at 1.69 Å, 1 La at 2.48 Å and 1 Cs at 2.98 Å", "O3": "1 Se at 1.69 Å, 1 La at 2.61 Å and 2 Cs at 3.29 and 3.44 Å"}, "lowest_mixture_of_other_formulas": [{"formula": "La2(SeO3)3", "space_group": "Pnma", "share_of_atoms": 0.7, "formation_energy_eV_per_atom": -2.044, "structure_is_from": "the Materials Project"}, {"formula": "Cs2SeO3", "space_group": "Pnma", "share_of_atoms": 0.3, "formation_energy_eV_per_atom": -1.587, "structure_is_by_analogy": true}], "energy_above_that_mixture_meV_per_atom": -4}, "notes_on_the_results": {"notes": ["Through its 8 O, La shares edges with 2 La and 2 Se, and corners with 4 Se. Through its 3 O, Se shares an edge with 1 La, and corners with 2 La. That count leaves out Cs.", "The relaxed crystal is itself among the listed phases, one from Alexandria.", "No moments survive from a start with parallel spins.", "The band gap is indirect, from the zone-boundary point k = (0, 1, 0) to a point near k = (0.4, 0.32, −0.39). The least direct gap lies at the zone-boundary point k = (0, 1, 0). Here k is in the reciprocal axes of the conventional cell."]}, "run_times": {"relaxation_and_ground_state": ["The learned potential PET-MAD, first guess at the structure, which DFT may not use (20 atoms): 18 s on 4 vCPUs (AMD EPYC).", "r²SCAN single point (20 atoms, 30 k-points, spin-polarised): 19 s on 4 vCPUs (Intel Xeon).", "r²SCAN single point (20 atoms, 120 k-points): 8 s on 16 vCPUs (AMD EPYC).", "r²SCAN relaxation (20 atoms, 30 k-points, 7 steps): 6 s on 16 vCPUs (AMD EPYC).", "r²SCAN single point with band energies, 2 runs (20 atoms, 30 k-points): 9 s (bands at 29 k-points) and 22 s (bands at 73 k-points) on 16 vCPUs (Intel Xeon).", "r²SCAN single point with band energies, 2 runs (20 atoms, 30 k-points, bands at 15 k-points): 22 to 23 s each on 4 vCPUs (Intel Xeon).", "Together these used 17 vCPU-minutes."]}}